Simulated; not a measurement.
{"formula": "LiSr3IrO6", "space_group": "C2/c", "property": "orbital make-up of the electronic states", "method": {"name": "r²SCAN, with Löwdin's projections of the states", "program": "our DFT code", "known_error": "In our tests on 61 crystals, our DFT code and VASP agreed within 0.05 eV on a centre and 1 point on a share nine times in ten, but another choice of orbitals often changes a share by 10 to 60% of itself, and typically moves a centre by 0.1 eV, or by 0.3 for an early metal's d and 0.7 for a metal's p."}, "notes": ["Our DFT code projects the states on free atoms' orbitals, made orthogonal by Löwdin's method, and our own script averages over energy, so counts and shares are approximate.", "A shell's centre is the mean energy of the middle 80% of its filled states, over all its element's atoms, and its marks are the means around their 10% and 90% points. Its count includes its share of the bonds, so a formally empty shell has one too.", "What a shell has below the lowest energy that is counted, as in the 2s bands of N, O and F, is left out, so its count can be short.", "Energies are from the valence-band top, and states are counted down to −12 eV. A shell may have gaps between its marks, so its centre is a mean and needn't be a level. Weight in a distant band can pull a mark far out, and the centre too.", "The shares of the highest filled and the lowest empty state are means over any states that are degenerate with them. Those within 0.3 eV can differ, since a flatter band nearby can outweigh that state.", "The rest of the states lies in shells that aren't named, such as most elements' outer s, or in no orbital, as between the atoms. Most metals' empty p shells aren't projected on, so their neighbours' counts and shares take in part of that weight.", "The empty d shell of Sr is projected on for the shares, and not for the counts.", "The d shell of Sr is wide enough to take in part of the neighbours' states, so its weight in the filled states can be too high.", "These states are calculated without spin–orbit coupling, which would split Ir 5d.", "The remaining notes are on the crystal's structure and ground state.", "The magnetic orders were compared without spin–orbit coupling, which is strong on Ir, and can change which is lowest.", "r²SCAN can choose the wrong magnetic order, or give one to a crystal that really has none."], "caution": "The crystal's structure or ground state is in some doubt; see the notes after the results.", "values": {"filled_shells": {"Ir 5d": {"electrons_per_atom": 6.3, "centre_eV": -4.55, "lower_mark_eV": -6.4, "upper_mark_eV": -0.4}, "O 2p": {"electrons_per_atom": 5.1, "centre_eV": -3.17, "lower_mark_eV": -5.8, "upper_mark_eV": -1.5}}, "shares_within_0.3_eV_of_the_valence_band_top_percent": {"Ir 5d": 49, "O 2p": 43, "Sr 4d": 5, "the rest": 3}, "shares_within_0.3_eV_of_the_conduction_band_bottom_percent": {"Ir 5d": 54, "O 2p": 39, "Sr 4d": 5, "the rest": 3}, "shares_of_the_highest_filled_state_percent": {"Ir 5d": 49, "O 2p": 45, "Sr 4d": 5, "the rest": 2}, "shares_of_the_lowest_empty_state_percent": {"Ir 5d": 53, "O 2p": 37, "Sr 4d": 7, "the rest": 3}}, "structure": {"cell": {"a": 9.163, "b": 9.646, "c": 6.757, "beta": 92.5}, "sites": [["Li", "4e", 0, 0.7391, 0.25], ["Sr", "4e", 0, 0.3924, 0.25], ["Sr", "8f", 0.1842, 0.0713, 0.3934], ["Ir", "4c", 0.25, 0.25, 0], ["O", "8f", 0.0721, 0.1524, 0.0553], ["O", "8f", 0.1297, 0.4138, 0.9137], ["O", "8f", 0.2264, 0.1843, 0.7184]], "relaxed_in": "r²SCAN", "starting_structure": "a calculated one from the Materials Project"}, "ground_state": {"method": "r²SCAN", "program": "our DFT code", "energy_above_hull_meV_per_atom": 0, "magnetic_order": "antiferromagnetic"}, "notes_on_the_results": {"notes": ["The remaining notes are on the crystal's structure and ground state.", "The crystal's relaxation began in space group R-3c with 22 atoms in the primitive cell, and didn't keep that symmetry.", "Against the structure on which the magnetic orders were first compared, the lowest one's relaxation strains the crystal by up to 1.3% and shifts atoms by up to 0.11 Å.", "The ground state's band edges weren't searched for again with spin–orbit coupling, so its gap with that may be too wide.", "Without a U, the gap in r²SCAN of a compound with moments on an open d shell can be several times too narrow.", "By the formula's charges, its Ir has four 5d electrons, and in an octahedron spin–orbit coupling usually leaves such an ion with no moment (J = 0). So the real crystal may well have no moments on Ir, and no order of them. In our tests K₂OsBr₆ and Ba₂YIrO₆ kept their moments even with the coupling, though both are really non-magnetic (Warzanowski et al., doi:10.1103/PhysRevB.108.125120, 2023; and Hammerath et al., arXiv:1707.06027, 2017)."]}, "run_times": {"this_property": ["Our DFT code, r²SCAN single point with density of states, 2 runs (44 atoms, 60 k-points, 288-point k-mesh for the density of states, spin-polarised): 2.9 to 3.4 min each on 16 vCPUs (AMD EPYC).", "Of these, the runs added for the analysis of the shells (methods run: r²SCAN) used 46 vCPU-minutes.", "Of these, the runs added for the analysis of the band edges (methods run: r²SCAN) used 54 vCPU-minutes.", "A calculation may also rest on runs that weren't added for it."]}}